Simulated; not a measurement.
{"formula": "YBO2Se", "space_group": "Cmc2_1", "property": "relaxed structure and formation energy", "method": {"name": "r²SCAN", "program": "our DFT code", "known_error": "On oxides and halides in our tests, it missed measured formation enthalpies by 0.07 eV per atom and volumes by 1% on average. Its competing phases and elements may have used one too. Put on one zero, their energies agreed within 0.13 meV per atom in nine of ten, but about one magnetic run in fifty ended in another state."}, "notes": ["A learned potential took the relaxation's first steps, and DFT finished it. No distortion of lower symmetry was looked for, except any that an order of spins or orbitals brings, so the crystal may be unstable against one.", "The hull is built from a list of measured and predicted phases of these elements, in the same method. Most of those were relaxed by a learned potential and then loosely by DFT, which in a few left the potential's cell as it was.", "In our tests the cohesive energies of 22 transition metals missed by 0.4 eV per atom on average, and a compound carries its elements' errors in proportion.", "A label such as O1 counts that element's sites, in the structure's order.", "Our list of phases has no other structure of this formula, so none was compared.", "The gap in r²SCAN is typically 20 to 30% too narrow, by our tests."], "values": {"formation_energy_eV_per_atom": -2.713, "energy_above_hull_meV_per_atom": 0, "cohesive_energy_eV_per_atom": 6.42, "band_gap_eV": 2.77, "gap_is_direct": false, "least_direct_gap_eV": 3.26, "density_g_per_cm3": 3.6, "volume_Å3_per_atom": 19.42, "magnetic_order": "none", "dimensions_of_bonding": 3, "is_polar": true, "nearest_neighbours_Å": {"B–O": 1.32, "Y–O": 2.29, "Y–Se": 2.82}, "neighbours": {"Y": "3 O (1 at 2.29, 1 at 2.40 and 1 at 2.48 Å) and 4 Se (2 at 2.82, 1 at 2.97 and 1 at 3.01 Å) [distorted YO₃Se₄ pentagonal bipyramid]", "B": "3 O (1 at 1.32, 1 at 1.38 and 1 at 1.39 Å)", "O1": "2 B at 1.38 and 1.39 Å (127° apart) and 1 Y at 2.48 Å", "O2": "1 B at 1.32 Å and 2 Y at 2.29 and 2.40 Å", "Se": "4 Y (2 at 2.82, 1 at 2.97 and 1 at 3.01 Å)"}, "shortest_distances_of_other_pairs_Å": {"Y–B": 2.88}, "lowest_mixture_of_other_formulas": [{"formula": "YB3O6", "space_group": "Pbcn", "share_of_atoms": 0.667, "formation_energy_eV_per_atom": -2.968, "structure_is_by_analogy": true}, {"formula": "Y2Se3", "space_group": "Fddd", "share_of_atoms": 0.333, "formation_energy_eV_per_atom": -2.198, "structure_is_from": "the Materials Project"}], "energy_above_that_mixture_meV_per_atom": -2}, "measured": ["Measured: band gap 3.45 eV (optical)."], "structure": {"cell": {"a": 5.635, "b": 16.49, "c": 4.18}, "sites": [["Y", "4a", 0, 0.1805, 0], ["B", "4a", 0, 0.0403, 0.4118], ["O", "4a", 0, 0.0315, 0.0808], ["O", "4a", 0, 0.116, 0.5155], ["Se", "4a", 0, 0.31, 0.5076]], "relaxed_in": "r²SCAN", "before_relaxation": {"source": "a calculated one from the Open Quantum Materials Database", "space_group": "Cmc2_1", "cell": {"a": 5.598, "b": 16.452, "c": 4.185}, "sites": [["Y", "4a", 0, 0.1819, 0], ["B", "4a", 0, 0.0406, 0.4113], ["O", "4a", 0, 0.032, 0.0792], ["O", "4a", 0, 0.1169, 0.5155], ["Se", "4a", 0, 0.3117, 0.5077]]}}, "repeats": [{"of": "relaxation and ground state", "report": ["VASP relaxed YBO₂Se again in r²SCAN, from our DFT code's structure but with its own starting spins, with VASP's own PAW files and energies of the elements. Our DFT code's values are in brackets.", "It has space group Cmc2_1, with a = 5.635 Å (5.635 Å), b = 16.493 Å (16.490 Å), c = 4.179 Å (4.180 Å), and no atom shifted by more than 0.003 Å within the cell.", "Formation energy: −2.713 eV per atom (−2.713).", "Volume: 19.42 Å³ per atom (19.42).", "Gap: 2.78 eV (2.77)."], "run_times": {"this_calculation": ["The learned potential PET-OMat, finite-difference Hessian to precondition DFT's relaxation (10 atoms): 8 s on 4 vCPUs (Intel Xeon)."]}}], "notes_on_the_results": {"notes": ["The formation energy is relative to hcp Y (ferromagnetic in r²SCAN, unlike the real metal; the moments lower it by about 40 meV per atom), α-rhombohedral B, O₂ molecules and trigonal Se.", "The relaxed crystal is itself among the listed phases, one from OQMD.", "No moments survive from a start with parallel spins.", "The band gap is indirect, from Γ to the zone-boundary point k = (0, 0, 0.5). The least direct gap lies at the zone-boundary point k = (0, 1, 0). Here k is in the reciprocal axes of the conventional cell."]}, "run_times": {"relaxation_and_ground_state": ["Our DFT code, r²SCAN single point, 2 runs (10 atoms): 15 s (48 k-points, spin-polarised) and 19 s (224 k-points) on 4 vCPUs (AMD EPYC).", "Our DFT code, r²SCAN relaxation (10 atoms, 48 k-points, 6 steps): 17 s on 4 vCPUs (AMD EPYC).", "Our DFT code, r²SCAN single point with band energies, 3 runs (10 atoms, 48 k-points): from 10 s (bands at 7 k-points) to 24 s (bands at 78 k-points) on 4 vCPUs (AMD EPYC), summing to 47 s.", "Together these used 6.5 vCPU-minutes."]}}